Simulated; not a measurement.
{"formula": "MgHfN2", "space_group": "I4_1/amd", "property": "point defect", "of": {"defect": "Al on Mg's site"}, "method": {"name": "r²SCAN supercell at one k-point, searched from several starting structures in PBEsol, corrected for its size, and set against HSE06's band edges", "program": "VASP 6.6.1, with our DFT code for the band edges and the permittivity, and pydefect 0.10.1 for the correction", "known_error": "Twenty donors' levels were 0.15 eV from measured ones on average, but the seven deeper than 0.1 eV were 0.4 off and the worst 1.4; formation energies were 0.5 eV off for Schottky and Frenkel pairs, nearly all in halides, and a like calculation of neutral oxygen vacancies was 0.8 eV off."}, "notes": ["Charges from +1 to −1 were calculated, in a supercell of 80 atoms whose images lie 9.9 Å apart. There, at one mean-value k-point, away from Γ, VASP relaxed eight defect structures with PBEsol, and then, with r²SCAN, the best at each charge that the defect held. A relaxation stops, often at its first step in the second functional, once it is predicted to gain under 4 meV more in the first or 8 meV in the second, and that gain is counted. One that runs out of steps may have up to 50 meV left. The size correction (after Kumagai and Oba) uses a static permittivity of 38 to 46 by axis.", "Only the nearest neighbours are listed, so longer bonds may be left out.", "The remaining notes are on the crystal's structure and ground state.", "The gap in r²SCAN is typically 20 to 30% too narrow, by our tests."], "caution": "Some of these results are doubtful; see the notes after them.", "values": {"host_band_gap_eV": 1.78, "stable_charges": [1, 0], "transition_levels": [{"charges": "+1/0", "above_valence_band_eV": 1.78, "below_conduction_band_eV": 0.0, "kind": "shallow donor"}], "formation_energy_with_fermi_level_at_valence_band_top_eV": {"+1": -0.91, "0": 0.87}, "formation_energy_with_fermi_level_in_mid_gap_eV": -0.02, "growth_for_these_energies": {"favours_the_defect": "most", "chemical_potentials_from_elements_at_0_K_eV": {"Al": -0.49, "Mg": 0.0}, "in_equilibrium_with": ["solid AlN from the Materials Project", "solid MgHf₃N₄ from Alexandria"]}}, "structure": {"origin_choice": 2, "cell": {"a": 4.418, "c": 9.142}, "sites": [["Mg", "4a", 0, 0.75, 0.125], ["Hf", "4b", 0, 0.25, 0.375], ["N", "8e", 0, 0.25, 0.1353]], "relaxed_in": "r²SCAN", "starting_structure": "a calculated one from the Open Quantum Materials Database"}, "ground_state": {"method": "r²SCAN", "program": "our DFT code", "energy_above_hull_meV_per_atom": 0, "magnetic_order": "none"}, "notes_on_the_results": {"notes": ["Aligned by the mean electrostatic potential, HSE06's valence-band top lies 0.50 eV below r²SCAN's, and its conduction-band bottom 0.04 eV above r²SCAN's, whose gap is 1.25 eV with the supercell's settings. These values leave out spin–orbit coupling, which narrows the ground state's gap by 0.06 eV. Unless it is said below, a deep level stays put while those edges move, so its depth changes by that edge's shift.", "The level (+1/0) is shallow: no deeper state of its electron was found by a search that began in PBEsol, and a hydrogen-like model with a calculated band mass of 0.28 free-electron masses binds it by under 0.01 eV.", "At a charge of +1, it has 6 N at 2.09 to 2.34 Å, where Mg had 6 N at 2.21 to 2.38 Å.", "At a charge of −1 the extra electrons spread widely from each of the search's usual starting structures that settled in PBEsol, whose conduction band lies too low. So four distorted starting structures were relaxed again at a k-point where that band lies 0.60 eV higher. None gave a settled structure with those electrons localised in the gap. A DX centre isn't ruled out.", "N₂ is taken as no richer than at 1000 K and 1 bar, and all else is at 0 K. With the Fermi level less than 0.91 eV above the valence-band top its energy is below zero, so it would form until it had pushed the Fermi level back."]}, "run_times": {"this_property": ["Our DFT code, r²SCAN single point (8 atoms, 5×5×5 k-mesh): 7 s on 4 vCPUs (AMD EPYC).", "Our DFT code, HSE06 single point (8 atoms, 6×6×6 k-mesh): 21 s on 16 vCPUs (AMD EPYC).", "Our DFT code, r²SCAN single point with band energies (8 atoms, 245 k-points, bands at 4 k-points): 7 s on 4 vCPUs (AMD EPYC).", "Our DFT code, r²SCAN DFPT Γ-point phonons, permittivity and Born charges with their ground state (8 atoms, 245 k-points, further k-points of its own for the field's response): 14 s on 16 vCPUs (AMD EPYC).", "pydefect, finite-size charge corrections, 7 runs: 2 to 3 s each on 4 vCPUs (AMD EPYC), summing to 15 s.", "Its runs, timed or not, include those on the perfect crystal, and any on an element, but not those behind its hull of competing phases."]}}